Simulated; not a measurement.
{"formula": "SbTeSe3", "space_group": "P2_1/m", "property": "orbital make-up of the electronic states", "method": {"name": "r²SCAN+rVV10, with Löwdin's projections of the states", "program": "our DFT code", "known_error": "In our tests on 61 crystals, our DFT code and VASP agreed within 0.05 eV on a centre and 1 point on a share nine times in ten, but another choice of orbitals often changes a share by 10 to 60% of itself, and typically moves a centre by 0.1 eV, or by 0.3 for an early metal's d and 0.7 for a metal's p."}, "notes": ["Our DFT code projects the states on free atoms' orbitals, made orthogonal by Löwdin's method, and our own script averages over energy, so counts and shares are approximate.", "A shell's centre is the mean energy of the middle 80% of its filled states, over all its element's atoms, and its marks are the means around their 10% and 90% points. Its count includes its share of the bonds, so a formally empty shell has one too.", "Energies are from the Fermi level, and states are counted down to −17 eV. A shell may have gaps between its marks, so its centre is a mean and needn't be a level. Weight in a distant band can pull a mark far out, and the centre too.", "Densities of states are of both spins, and are converged to about 5%, except beside narrow peaks and in dips. Those at the Fermi level are averaged over about 0.1 eV, so beside a steep edge they take in its tail.", "The rest of the states lies in shells that aren't named, such as most elements' outer s, or in no orbital, as between the atoms.", "These states are calculated without spin–orbit coupling, which would split Sb 5p, Se 4p and Te 5p."], "caution": "The crystal's structure or ground state is in some doubt; see the notes after the results.", "values": {"filled_shells": {"Sb 5s": {"electrons_per_atom": 1.9, "centre_eV": -8.91, "lower_mark_eV": -12.8, "upper_mark_eV": -2.5}, "Sb 5p": {"electrons_per_atom": 2.5, "centre_eV": null, "lower_mark_eV": null, "upper_mark_eV": -1.9}, "Te 5s": {"electrons_per_atom": 1.9, "centre_eV": -12.0, "lower_mark_eV": -15.2, "upper_mark_eV": -5.9}, "Te 5p": {"electrons_per_atom": 3.5, "centre_eV": -4.21, "lower_mark_eV": null, "upper_mark_eV": -1.3}, "Se 4p": {"electrons_per_atom": 4.4, "centre_eV": -3.04, "lower_mark_eV": -6.4, "upper_mark_eV": -1.1}}, "states_at_the_fermi_level_per_eV_per_atom": 0.083, "mean_states_per_eV_per_atom_in_ranges_from_the_fermi_level": {"−1.5 to 0 eV": 0.48, "−0.3 to 0 eV": 0.092, "0 to 0.3 eV": 0.081, "0 to 1.5 eV": 0.34}, "shares_at_the_fermi_level_percent": {"Te 5p": 43, "Se 4p": 43, "Te 5s": 4, "Sb 5p": 1, "Sb 5s": 1, "the rest": 8}, "states_at_the_fermi_level_per_eV_per_atom_of_its_element": {"Sb 5s": 0.003, "Sb 5p": 0.004, "Te 5s": 0.017, "Te 5p": 0.18, "Se 4p": 0.059}}, "structure": {"cell": {"a": 5.43, "b": 4.465, "c": 13.124, "beta": 86.29}, "sites": [["Sb", "2e", -0.0084, 0.25, 0.1256], ["Te", "2e", 0.0737, 0.25, 0.6335], ["Se", "2e", 0.3298, 0.25, 0.7942], ["Se", "2e", 0.7371, 0.25, 0.9677], ["Se", "2e", 0.7355, 0.25, 0.4365]], "relaxed_in": "r²SCAN+rVV10", "starting_structure": "a calculated one from the Alexandria database"}, "ground_state": {"method": "r²SCAN+rVV10", "program": "our DFT code", "energy_above_hull_meV_per_atom": 116, "magnetic_order": "none"}, "notes_on_the_results": {"notes": ["Part of Sb 5p lies far down, among the s bands, which pull its lower mark down to −10.5 eV, and can pull its centre too, which comes out at −4.09 eV, so neither is given as a value.", "Part of Te 5p lies far down, among the s bands, which pull its lower mark down to −9.3 eV, so that isn't given as a value.", "Within 1.5 eV of the Fermi level the density of states, per eV and atom and averaged over about 0.1 eV, is highest (0.95) at −1.25 eV. It stays above half of that from −2.53 to −0.73 eV, which reaches beyond those 1.5 eV. Within 1.5 eV of the Fermi level it is lowest (0.081) at +0.15 eV.", "The remaining notes are on the crystal's structure and ground state.", "The crystal's relaxation moved far from the starting structure."]}, "run_times": {"this_property": ["Our DFT code, r²SCAN+rVV10 single point with density of states (10 atoms, 168 k-points, 900-point k-mesh for the density of states): 43 s on 16 vCPUs (AMD EPYC)."]}}